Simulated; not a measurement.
{"formula": "C8H8N4O2", "space_group": "P-1", "property": "relaxed structure and formation energy", "method": {"name": "r²SCAN+rVV10", "program": "dft", "known_error": "On molecular and organic crystals with hydrogen in our tests, none with a Hubbard U, it put 14 formation energies 0.1 eV per atom below their measured enthalpies, and made volumes 5% too small, on average. Its competing phases and elements may have used any of our builds. Put on one zero, their energies agreed within 0.13 meV per atom in nine of ten, but about one magnetic run in fifty ended in another state."}, "notes": ["The hull is built from a list of measured and predicted phases of these elements, in the same method. Most of those were relaxed by a learned potential and then loosely by DFT, which in a few left the potential's cell as it was.", "The formation energy leaves out zero-point energy, which matters with so much hydrogen, and in our tests those of compounds rich in N–H bonds lay 0.06 to 0.19 eV per atom below their measured enthalpies.", "The cohesive energy is relative to free atoms, and not to free molecules.", "An organic compound can lie far above the hull and still keep, since its bonds change only over high barriers.", "The groups are judged by their atoms' distances, and leave out bonds to metals.", "A label such as C1 counts that element's sites, in the structure's order.", "The formation energy is relative to graphite, H₂ molecules, O₂ molecules and N₂ molecules.", "Our list of phases has no other structure of this formula, so none was compared.", "In a crystal of molecules, the gap in r²SCAN+rVV10 was typically 35 to 45% narrower than by G₀W₀ in our tests."], "values": {"formation_energy_eV_per_atom": -0.183, "energy_above_hull_meV_per_atom": 235, "cohesive_energy_eV_per_atom": 4.97, "band_gap_eV": 3.01, "gap_is_direct": true, "least_direct_gap_eV": 3.01, "density_g_per_cm3": 1.67, "volume_Å3_per_atom": 8.68, "magnetic_order": "none", "covalent_groups_of_non_metals_per_formula_unit": {"C8H8N4O2": 1}, "dimensions_of_bonding": 0, "is_polar": false, "nearest_neighbours_Å": {"H–O": 1.0, "H–N": 1.02, "C–H": 1.08, "C–O": 1.25, "C–N": 1.31, "C–C": 1.38}, "neighbours": {"C1": "1 O at 1.35 Å and 2 C at 1.39 and 1.40 Å", "C2": "3 C (2 at 1.40 and 1 at 1.46 Å)", "C3, C4, C7 and C8": "1 H at 1.08 Å and 2 C at 1.38 to 1.40 Å (C–C–C 120 to 121°)", "C5": "2 N at 1.31 and 1.38 Å and 1 C at 1.46 Å", "C6": "1 O at 1.25 Å and 2 N at 1.34 and 1.38 Å", "H1": "1 O at 1.00 Å, facing 1 O at 1.59 Å (O–H···O 171°)", "H2": "1 N at 1.02 Å, facing 1 O at 2.00 Å (N–H···O 157°)", "H3": "1 N at 1.02 Å, facing 1 N at 2.39 Å (N–H···N 126°)", "H4, H5, H6 and H7": "1 C at 1.08 Å", "H8": "1 N at 1.02 Å, facing 1 O at 1.75 Å (N–H···O 170°)", "O1": "1 H at 1.00 Å and 1 C at 1.35 Å", "O2": "1 C at 1.25 Å", "N1": "2 C at 1.38 Å and 1 N at 1.39 Å", "N2": "2 H at 1.02 Å (109° apart) and 1 N at 1.39 Å", "N3": "1 C at 1.31 Å and 1 N at 1.36 Å (C–N–N 106°)", "N4": "1 H at 1.02 Å, 1 C at 1.34 Å and 1 N at 1.36 Å (C–N–N 113°)"}, "lowest_mixture_of_other_formulas": [{"formula": "NH4CH2O2N", "space_group": "Ibam", "share_of_atoms": 0.5, "formation_energy_eV_per_atom": -0.731, "structure_is_from": "the Materials Project"}, {"formula": "C", "share_of_atoms": 0.273}, {"formula": "C3H6N6", "space_group": "P2_1/c", "share_of_atoms": 0.227, "formation_energy_eV_per_atom": -0.23}], "energy_above_that_mixture_meV_per_atom": 235}, "measured": ["Measured at 295 K: a = 6.534 Å, b = 7.330 Å, c = 9.804 Å, α = 106.69°, β = 102.33° and γ = 106.71° (Shi et al., Acta Crystallographica E, 2008; COD 2220251). The relaxed volume is 6.3% smaller. In the measured cell, the relaxed fractional coordinates put every atom but H within 0.10 Å of its measured place, and every H within 0.27 Å. A measured place of H is often rough, above all where it was found with X-rays, which hardly see H and put it too near the atom that it is bonded to.", "Measured: volume 9.27 Å³/atom (295 K, diffraction)."], "structure": {"cell": {"a": 6.483, "b": 7, "c": 9.654, "alpha": 105.18, "beta": 101.38, "gamma": 108.43}, "sites": [["C", "2i", 0.0854, 0.0242, 0.2931], ["C", "2i", 0.0634, 0.2667, 0.0024], ["C", "2i", 0.1482, 0.0845, 0.7833], ["C", "2i", 0.1703, 0.8421, 0.0762], ["C", "2i", 0.1565, 0.418, 0.1567], ["C", "2i", 0.1986, 0.6306, 0.3872], ["C", "2i", 0.2202, 0.2269, 0.9294], ["C", "2i", 0.2435, 0.9854, 0.2225], ["H", "2i", 0.0394, 0.2047, 0.4672], ["H", "2i", 0.2251, 0.6361, 0.6828], ["H", "2i", 0.2535, 0.477, 0.78], ["H", "2i", 0.2712, 0.0551, 0.7282], ["H", "2i", 0.2941, 0.8162, 0.0212], ["H", "2i", 0.4012, 0.3091, 0.9888], ["H", "2i", 0.4244, 0.0717, 0.2826], ["H", "2i", 0.4416, 0.2699, 0.5576], ["O", "2i", 0.1641, 0.1692, 0.4348], ["O", "2i", 0.1631, 0.725, 0.5032], ["N", "2i", 0.0397, 0.4829, 0.2528], ["N", "2i", 0.1958, 0.5946, 0.773], ["N", "2i", 0.3772, 0.5172, 0.2246], ["N", "2i", 0.3998, 0.646, 0.3646]], "relaxed_in": "r²SCAN+rVV10", "before_relaxation": {"source": "a measured one from the Crystallography Open Database", "space_group": "P-1", "cell": {"a": 6.534, "b": 7.33, "c": 9.804, "alpha": 106.69, "beta": 102.33, "gamma": 106.71}, "sites": [["C", "2i", 0.0739, 0.018, 0.2873], ["C", "2i", 0.0739, 0.2693, 0.0056], ["C", "2i", 0.1551, 0.0851, 0.7893], ["C", "2i", 0.155, 0.8348, 0.0736], ["C", "2i", 0.1672, 0.4197, 0.161], ["C", "2i", 0.2075, 0.6281, 0.3902], ["C", "2i", 0.2269, 0.2262, 0.9342], ["C", "2i", 0.2285, 0.9759, 0.219], ["H", "2i", 0.05, 0.199, 0.457], ["H", "2i", 0.206, 0.619, 0.699], ["H", "2i", 0.227, 0.487, 0.768], ["H", "2i", 0.2598, 0.0593, 0.7432], ["H", "2i", 0.2602, 0.809, 0.0281], ["H", "2i", 0.3808, 0.2942, 0.9854], ["H", "2i", 0.3823, 0.0429, 0.2711], ["H", "2i", 0.463, 0.296, 0.563], ["O", "2i", 0.1538, 0.1619, 0.4302], ["O", "2i", 0.1706, 0.7219, 0.5045], ["N", "2i", 0.0523, 0.4858, 0.2555], ["N", "2i", 0.1829, 0.5859, 0.7744], ["N", "2i", 0.3848, 0.5137, 0.2294], ["N", "2i", 0.4057, 0.6419, 0.3702]]}}, "notes_on_the_results": {"notes": ["DFT reaches this structure both by itself and after a learned potential has taken the relaxation's first steps. No distortion of lower symmetry was looked for, except any that an order of spins or orbitals brings, so the crystal may be unstable against one.", "Its volume ends 6% smaller than in the measured structure from which it began. The calculation leaves out thermal and zero-point expansion.", "The strongest bonds, judged by their lengths, form separate C₈H₈O₂N₄ groups, and the shortest contact between those is H–O at 1.59 Å. Between atoms other than H it is O–O at 2.58 Å.", "No moments survive from a start with parallel spins.", "The band gap is direct, at the zone-boundary point k = (0.5, −0.5, 0.5). Here k is in the reciprocal axes of the conventional cell."]}, "run_times": {"relaxation_and_ground_state": ["The learned potential PET-MAD, first guess at the structure, which DFT may not use (44 atoms): 28 s on 4 vCPUs (AMD EPYC).", "r²SCAN+rVV10 single point, 2 runs (44 atoms, 36 k-points, spin-polarised): 12 to 13 s each on 16 vCPUs (AMD EPYC).", "r²SCAN+rVV10 relaxation, 5 runs (44 atoms): from 8 s (36 k-points, 2 steps) to 31 s (36 k-points, 15 steps) on 16 vCPUs (AMD EPYC), summing to 91 s.", "r²SCAN+rVV10 single point with band energies, 3 runs (44 atoms, 36 k-points): from 10 s (bands at 15 k-points) to 19 s (bands at 114 k-points) on 16 vCPUs (AMD EPYC), summing to 40 s.", "Together these used 43 vCPU-minutes."]}}